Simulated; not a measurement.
{"formula": "Zr2Nb2C3", "space_group": "C2/m", "property": "surface energy and work function", "of": {"face": "(2 0 -1)", "termination": "Zr, with C at 0.58 Å beneath it as cut"}, "method": {"name": "r²SCAN on a slab", "program": "dft", "known_error": "In our r²SCAN tests, work functions were 0.2 eV too low on average and up to 0.7 (37 faces of 16 crystals), and five elements' mean surface energies within 21% of measurement; compounds' are untested."}, "notes": ["The surface stress is rough: in our test on one face of a metal, it went from 0.8 to 1.9 N/m with the mesh and the thickness.", "The cut breaks 27.0 Zr–Nb (3.15 to 3.32 Å), 18.0 Zr–C (2.37 Å) and 9.0 Zr–Zr (3.33 Å) bonds per nm², for the two new faces together.", "The slab is bare and stoichiometric. A learned potential (PET-OMat) chose its cut and starting positions, from which r²SCAN relaxed it. A reconstruction may have been missed, and no other thickness was tried."], "values": {"surface_energy_J_per_m2": 2.82, "work_function_eV": 3.43, "tensile_surface_stress_averaged_over_directions_N_per_m": -1.3, "outer_atoms_move_out_from_slab_middle_A": {"Zr": -0.19}}, "structure": {"cell": {"a": 10.967, "b": 3.273, "c": 5.547, "beta": 104.03}, "sites": [["Zr", "4i", 0.3804, 0, 0.1378], ["Nb", "4i", 0.1404, 0, 0.3539], ["C", "2a", 0, 0, 0], ["C", "4i", 0.2509, 0, 0.7458]], "relaxed_in": "r²SCAN", "starting_structure": "a calculated one from the Open Quantum Materials Database", "slab": {"atoms": 28, "thickness_A": 17.4, "surface_cell": {"a": 3.27, "b": 6.98, "gamma": 76.4}}}, "ground_state": {"method": "r²SCAN", "program": "dft", "energy_above_hull_meV_per_atom": 0, "magnetic_order": "none"}, "run_times": {"this_property": ["The learned potential PET-OMat, first guess at the structure, which DFT may not use (7 atoms): 8 s on 4 vCPUs (AMD EPYC).", "The learned potential PET-OMat, screening and relaxations of candidate slabs, 4 runs (at most 112 atoms): from 36 s (1 face) to 2.6 min (15 faces) on 16 vCPUs (AMD EPYC), summing to 4.5 min.", "r²SCAN relaxation in a fixed cell, 4 runs (cell with vacuum): from 27 s (21 atoms, 84 k-points, 5 steps) to 55 s (42 atoms, 42 k-points, 6 steps) on 16 vCPUs (AMD EPYC), summing to 2.9 min.", "r²SCAN single point, 6 runs: from 21 s (7 atoms, 2,210 k-points) to 66 s (42 atoms, 90 k-points, cell with vacuum) on 16 vCPUs (AMD EPYC), summing to 3.8 min.", "r²SCAN single point, 2 runs (7 atoms): 37 s (2,040 k-points) and 75 s (2,210 k-points) on 4 vCPUs.", "Together these used 3.1 vCPU-hours.", "These runs were for 4 cuts of its faces together."]}}